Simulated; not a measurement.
{"formula": "CeUPu2N4", "space_group": "P2/m", "property": "band gap", "method": {"name": "HSE06, without phonons or spin–orbit coupling", "program": "dft", "known_error": "In our tests HSE06 left no gap in two magnets that are measured to have one of about 1 eV or more."}, "notes": ["The calculation keeps the crystal's symmetry, so it could miss a gap that needs orbitals or charges to order, or atoms to pair.", "The remaining notes are on the crystal's structure and ground state.", "r²SCAN leaves the 4f electron of trivalent Ce at the Fermi level, which can make an insulator a metal. A partly filled 4f shell has several states in r²SCAN, and a calculation can end in one that is up to 0.1 eV per atom above the lowest.", "A partly filled 5f shell has several states in r²SCAN, and a calculation can end in one that is up to 0.1 eV per atom above the lowest, with another gap and another ranking of the magnetic orders. In our tests, r²SCAN's volumes for metals with moments on uranium, plutonium or americium ran from 6% too small to 15% too large. In our tests against measurement, r²SCAN bound U₂N₃ too strongly, by 0.12 to 0.15 eV per atom, though it had UN's formation energy right.", "The ground state's moments on uranium and plutonium are the spins alone, without the orbital moments that spin–orbit coupling brings. The real moments on uranium and plutonium, and their order, may be quite different, and in many such metals they vanish.", "r²SCAN can give a metal moments that are too large, or that the real one lacks, and can choose the wrong order."], "caution": "Some of these results are doubtful; see the notes after them.", "structure": {"cell": {"a": 6.1, "b": 3.51, "c": 6.071, "beta": 109.11}, "sites": [["Ce", "1a", 0, 0, 0], ["U", "1f", 0, 0.5, 0.5], ["Pu", "1e", 0.5, 0.5, 0], ["Pu", "1g", 0.5, 0, 0.5], ["N", "2m", 0.23, 0, 0.7296], ["N", "2n", 0.2364, 0.5, 0.2646]], "relaxed_in": "r²SCAN", "starting_structure": "a calculated one from the Alexandria database"}, "values": {"band_gap_eV": 0.0}, "ground_state": {"method": "r²SCAN", "program": "dft", "energy_above_hull_meV_per_atom": 0, "band_gap_eV": 0.0, "band_gap_with_spin_orbit_eV": 0.0, "magnetic_order": "ferrimagnetic"}, "notes_on_the_results": {"notes": ["Neither spin has a gap at the Fermi level in HSE06.", "HSE06's state is the lower of two that were found with the d or f orbitals filled differently, by 5 meV per atom.", "The remaining notes are on the crystal's structure and ground state.", "DFT can miss strong correlation in the 5f bands of uranium and plutonium, so the real states at the Fermi level may be quite different.", "Spin–orbit coupling takes the ground state's density of states at the Fermi level from 0.47 to 0.61 per eV per atom."]}, "run_times": {"this_property": ["HSE06 single point with band energies, 2 runs (8 atoms, 128 k-points, bands at 7 k-points, spin-polarised): 11 to 34 min each on 16 vCPUs (Intel Xeon).", "PBEsol+U single point, with its SCF unconverged (8 atoms, 16 k-points, spin-polarised): 56 s on 4 vCPUs (Intel Xeon).", "PBEsol+U single point, 3 runs (8 atoms, 16 k-points, spin-polarised): 15 s to 3.0 min each on 4 vCPUs (Intel Xeon), summing to 3.6 min.", "PBEsol+U search for the lowest filling of the orbitals (8 atoms, 16 k-points, spin-polarised, light settings): 6.2 min on 4 vCPUs (Intel Xeon).", "HSE06 single point with band energies, with its SCF unconverged, 4 runs (8 atoms, 128 k-points, bands at 7 k-points, spin-polarised): 91 s to 6.4 min each on 16 vCPUs (Intel Xeon), summing to 14 min.", "Together these used 16 vCPU-hours."]}}